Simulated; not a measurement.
{"formula": "Ni2InSn", "space_group": "Pmmn", "property": "Mössbauer parameters", "of": {"nucleus": "119Sn"}, "method": {"name": "r²SCAN", "program": "dft", "known_error": "In our tests its isomer shifts missed 27 measured ones by 0.12 mm/s on average, and its splittings were typically a quarter off, and too large for tin(II)."}, "notes": ["The parameters are for atoms at rest. Velocities are for the γ ray of 23.87 keV. The splitting has the sign of eQVzz, for the excited level's tabulated quadrupole moment Q of −132 mb (Stone, IAEA, INDC(NDS)-0833, 2021).", "The isomer shift is against CaSnO₃ or SnO₂, from the density at the nucleus by a straight line that is fitted to the measured shifts of 27 sites. How well it ranks similar crystals hasn't been tested.", "Spin–orbit coupling is left out, which can move the gradients at and beside In and Sn. In our tests it moved some heavy elements' by next to nothing, and Bi's in Bi₂Se₃ by over half."], "structure": {"origin_choice": 2, "cell": {"a": 3.985, "b": 5.045, "c": 6.825}, "sites": [["Ni", "4e", 0.25, 0.5015, 0.2412], ["In", "2a", 0.25, 0.25, 0.5813], ["Sn", "2b", 0.25, 0.75, 0.91]], "relaxed_in": "r²SCAN", "starting_structure": "a calculated one from the Alexandria database"}, "values": {"sites": {"Sn": {"isomer_shift_mm_per_s": 1.89, "quadrupole_splitting_mm_per_s": -0.9, "Vzz_1e21_V_per_m2": 10.8, "asymmetry": 0.25, "Vzz_axis": "along b"}}}, "ground_state": {"method": "r²SCAN", "program": "dft", "energy_above_hull_meV_per_atom": 107, "magnetic_order": "none"}, "notes_on_the_results": {"notes": ["By Löwdin's projections, Sn's valence shell holds 1.51 s and 2.71 p electrons, of which the p orbital along the axis of Vzz holds 0.83 electrons, and the two across it 0.94 each on average. These counts move charge from anions to cations, so they compare only between sites with like neighbours, and to about 0.03 electron. In our tests an imbalance of under 0.2 electron followed the gradient poorly. In a few test crystals an s electron was worth about +3.6 mm/s of shift, and a p electron −0.4.", "The remaining notes are on the crystal's structure and ground state.", "The crystal's relaxation began in space group P2_1/m with 8 atoms in the primitive cell, and ended within 0.03 Å of the higher symmetry of space group Pmmn.", "The crystal lies 107 meV per atom above another structure of this formula, one from our own calculations in space group Pmm2."]}, "run_times": {"this_property": ["r²SCAN single point with electric field gradients, 2 runs (8 atoms): 47 s (1,344 k-points) and 48 s (2,688 k-points) on 16 vCPUs (Intel Xeon).", "r²SCAN single point (8 atoms, 630 k-points): 40 s on 16 vCPUs (Intel Xeon).", "Together these used 36 vCPU-minutes."]}}